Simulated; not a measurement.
{"formula": "YSc3S6", "space_group": "P2_1/m", "property": "lattice thermal conductivity", "of": {"temperature_K": 600}, "method": {"name": "the phonons' Boltzmann equation with three-phonon, four-phonon and isotope scattering, and wave-like tunnelling between branches, on forces from r²SCAN", "program": "The DFT code, phono3py 4.13 and FourPhonon 1.3, with our own scripts for the force constants", "known_error": "In our test of r²SCAN near 300 K on 44 crystals that are bonded in three dimensions, it lay typically 13% above single crystals' measured values and 50% above polycrystals', and one in ten was off by a factor of 2."}, "notes": ["The crystal is taken as perfectly ordered, and any mixing of its elements on one kind of site, as in a solid solution, would usually lower the conductivity, and greatly if their masses differ widely.", "The conductivity is a mean over directions, for the perfect lattice as it is at 0 K, whether or not that survives to this temperature.", "The force constants were fitted to the forces in 70 randomly displaced supercells, with Born charges found by perturbation theory with r²SCAN.", "The strongest bonds set the cubic forces' share, which says little of a loosely held atom.", "The carriers' medians are weighted by the heat that each mode carries, and that of the free path needn't be the product of the other two. These medians follow whichever modes still carry the heat, so more scattering can raise them.", "The carriers' speed along a direction is only its part that way, and the figures that name no direction are of the mean.", "Branches are counted from the lowest at each wavevector.", "The phonons' mesh has 325 wavevectors, and a listed mode's share of the heat is that of all its equivalent wavevectors together. The modes nearest Γ also stand for the longer waves that the mesh misses, so their shares, and those of the lowest frequencies, depend on the mesh.", "Tunnelling between branches is in the conductivity, and is left out of the shares of the heat and of the medians.", "An element's sites are numbered in the order in which the structure lists them.", "Wavevectors q are in the reciprocal axes of the conventional cell."], "values": {"conductivity_W_per_m_K": 1.8, "conductivity_by_axis_W_per_m_K": {"a": 1.1, "b": 2.4, "c": 1.6}, "principal_conductivities_W_per_m_K": [1.1, 1.7, 2.4], "isotopically_pure_conductivity_W_per_m_K": 1.8, "conductivity_in_100_nm_grains_W_per_m_K": 1.6, "conductivity_by_axis_within_one_100_nm_grain_W_per_m_K": {"a": 1.0, "b": 2.2, "c": 1.4}, "frequency_below_which_heat_is_carried_in_100_nm_grains_cm-1": {"50%": 82, "90%": 223}, "percent_of_heat_by_the_lowest_three_branches_in_100_nm_grains": 51, "lattice_thermal_diffusivity_mm2_per_s": 0.89, "isochoric_heat_capacity_MJ_per_m3_K": 1.98, "heat_carriers": {"median_free_path_nm": 7.3, "median_speed_km_per_s": 3.0, "median_lifetime_ps": 2.4, "percent_of_heat_capacity_that_carries_half_the_heat": 1.1}, "heat_carriers_along_the_best_direction": {"median_speed_km_per_s": 2.2, "median_lifetime_ps": 1.8, "percent_of_heat_capacity_that_carries_half_the_heat": 1.4}, "heat_carriers_along_the_worst_direction": {"median_speed_km_per_s": 1.6, "median_lifetime_ps": 2.5, "percent_of_heat_capacity_that_carries_half_the_heat": 0.56}, "frequency_below_which_heat_is_carried_cm-1": {"50%": 68, "90%": 198}, "percent_of_heat_by_frequency_cm-1": {"0 to 50": 34, "50 to 100": 33, "100 to 150": 16, "150 to 200": 7, "200 to 250": 3, "250 to 300": 3, "over 300": 4}, "percent_of_heat_by_branch": {"1": 12, "2": 24, "3": 21, "4": 5, "5": 3, "6": 3, "7 to 60": 31}, "modes_that_carry_the_most_heat": [{"branch": 3, "at": "q = (0, 1/13, 0)", "equivalent_wavevectors": 2, "frequency_cm-1": 45, "speed_km_per_s": 6.5, "lifetime_ps": 12, "percent_of_heat": 4.9}, {"branch": 3, "at": "q = (0, 0, 1/5)", "equivalent_wavevectors": 2, "frequency_cm-1": 45, "speed_km_per_s": 6.7, "lifetime_ps": 11, "percent_of_heat": 4.2}, {"branch": 3, "at": "q = (0, 1/13, 1/5)", "equivalent_wavevectors": 4, "frequency_cm-1": 62, "speed_km_per_s": 6.3, "lifetime_ps": 5.0, "percent_of_heat": 3.1}, {"branch": 2, "at": "q = (1/5, 1/13, 0)", "equivalent_wavevectors": 4, "frequency_cm-1": 36, "speed_km_per_s": 3.6, "lifetime_ps": 11, "percent_of_heat": 2.4}, {"branch": 2, "at": "q = (0, 1/13, 1/5)", "equivalent_wavevectors": 4, "frequency_cm-1": 36, "speed_km_per_s": 3.7, "lifetime_ps": 11, "percent_of_heat": 2.3}, {"branch": 2, "at": "q = (0, 1/13, 0)", "equivalent_wavevectors": 2, "frequency_cm-1": 25, "speed_km_per_s": 3.7, "lifetime_ps": 13, "percent_of_heat": 1.8}, {"branch": 2, "at": "q = (0, 0, 1/5)", "equivalent_wavevectors": 2, "frequency_cm-1": 24, "speed_km_per_s": 3.6, "lifetime_ps": 14, "percent_of_heat": 1.6}, {"branch": 3, "at": "q = (1/5, 1/13, 0)", "equivalent_wavevectors": 4, "frequency_cm-1": 56, "speed_km_per_s": 5.5, "lifetime_ps": 3.2, "percent_of_heat": 1.5}], "heat_capacity_weighted_anharmonic_linewidth_percent_of_frequency": 3.7, "cubic_forces_at_classical_thermal_displacements_percent_of_harmonic": 23, "four_phonon_percent_of_heat_carrying_phonons_scattering": 11, "tunnelling_percent_of_conductivity": 27}, "structure": {"cell": {"a": 10.63, "b": 3.762, "c": 10.804, "beta": 109.54}, "sites": [["Y", "2e", 0.0488, 0.25, 0.1974], ["Sc", "2e", 0.1612, 0.25, 0.5878], ["Sc", "2e", 0.441, 0.25, 0.3348], ["Sc", "2e", 0.682, 0.25, 0.9992], ["S", "2e", 0.1177, 0.25, 0.965], ["S", "2e", 0.3929, 0.25, 0.559], ["S", "2e", 0.4744, 0.25, 0.1129], ["S", "2e", 0.7335, 0.25, 0.7697], ["S", "2e", 0.7995, 0.25, 0.2504], ["S", "2e", 0.92, 0.25, 0.5913]], "relaxed_in": "r²SCAN", "starting_structure": "a calculated one from the Alexandria database"}, "ground_state": {"method": "r²SCAN", "program": "dft", "energy_above_hull_meV_per_atom": 30, "magnetic_order": "none"}, "notes_on_the_results": {"notes": ["The direction of the lowest principal value lies 2° from a.", "The conductivity would be 10% higher without four-phonon scattering, and 1% lower in the relaxation-time approximation.", "Our own correction for the longest sound waves, which phono3py's mesh samples poorly, gives 10% of the conductivity.", "The grains' walls are taken to scatter every phonon. The conductivity in grains includes 0.48 W/(m K) of tunnelling, which was calculated again with the walls' scattering added to the modes' widths. The values by axis within one grain include tunnelling.", "Tunnelling isn't calculated again for the mean values without four-phonon scattering and with one isotope of each element, but is held at 0.48 W/(m K).", "By the fitted force constants, the lowest optical mode at Γ is 71 cm⁻¹, moving the atoms mostly along b, with 49% of its kinetic energy on Sc (21% on Sc1 and 19% on Sc3) and 46% on S (15% on S3 and 12% on S5); and the lowest mode of the waves that double the cell, at q = (1/2, 0, 0), is 37 cm⁻¹, moving the atoms mostly along c, with 39% of its kinetic energy on S (12% on S1), 31% on Sc (17% on Sc3 and 13% on Sc1) and 30% on Y. Under 40 cm⁻¹ the fit can be off by tens of cm⁻¹, and can hide a weak instability. A mode can be low because its atoms are heavy, so these shares needn't show which atom is held most loosely.", "A separate calculation of its harmonic spectrum, by frozen waves, found no imaginary mode at its own wavevectors.", "The remaining notes are on the crystal's structure and ground state.", "The crystal lies 30 meV per atom above another structure of this formula, one from our own calculations in space group C2/m.", "At its size, the gap in r²SCAN is typically 20 to 40% too narrow, by our tests, and can be under half the real one."]}, "run_times": {"this_property": ["Drawing of randomly displaced supercells: 3 s on 4 vCPUs (AMD EPYC).", "r²SCAN single point, 74 runs: from 10 s (60 atoms, 2×2×2 k-mesh) to 67 s (100 atoms, 18 k-points) on 16 vCPUs, summing to 27 min.", "r²SCAN DFPT permittivity and Born charges with their ground state (20 atoms, 56 k-points, further k-points of its own for the field's response): 67 s on 16 vCPUs (AMD EPYC).", "phono3py and FourPhonon, phonon Boltzmann transport with three-phonon scattering and randomly sampled four-phonon processes, after a fit of force constants to given forces (20 atoms, 325 three-phonon q-points): 5.4 min on 16 vCPUs (AMD EPYC).", "Together these used 8.9 vCPU-hours."]}}